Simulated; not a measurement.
{"formula": "SrCoO3", "space_group": "R-3m", "property": "magnetic ground state among collinear orders", "method": {"name": "r²SCAN+U (U = 2.3 eV on Co)", "program": "dft", "known_error": "On oxides and halides with a U in our tests, it told rightly whether a magnet has a net moment or is an antiferromagnet in 158 of 184, missed measured ordered moments by 0.3 μB on average, and gave an order to 10 of 11 that really have none."}, "notes": ["The moments are spins alone, and a site's is that within a sphere whose radius is about 0.4 of its atom's shortest bond.", "Moments that are too large can reverse the polarisation's sign, as they do in iron.", "A real form can lie above another if it is made at high pressure or temperature. DFT can also misrank two forms, as r²SCAN puts rutile above anatase, and hcp Co above bcc.", "With a U, an order of the d orbitals can distort a crystal far more than it really does."], "caution": "Some of these results are doubtful; see the notes after them.", "structure": {"cell": {"a": 5.436, "c": 6.576}, "sites": [["Sr", "3a", 0, 0, 0], ["Co", "3b", 0, 0, 0.5], ["O", "9e", 0.5, 0, 0]], "relaxed_in": "r²SCAN+U (U = 2.3 eV on Co)", "starting_structure": "a measured one from the Crystallography Open Database"}, "values": {"magnetic_order": "ferromagnetic", "kind_of_order_is_decided_in_this_method": false, "net_moment_μB_per_formula_unit": 3.01, "magnetisation_T": 0.63, "spin_polarisation_at_fermi_level_percent": -9, "list_of_orders": [{"order": "parallel spins", "energy_meV_per_magnetic_atom": 0}, {"order": "spins opposed in 1/6 of the Co–Co pairs at 3.83 Å", "energy_meV_per_magnetic_atom": 11.2}, {"order": "spins opposed in 1/3 of the Co–Co pairs at 3.83 Å", "energy_meV_per_magnetic_atom": 48}, {"order": "spins opposed in half of the Co–Co pairs at 3.83 Å", "energy_meV_per_magnetic_atom": 69}, {"order": "spins opposed in all of the Co–Co pairs at 3.83 Å", "energy_meV_per_magnetic_atom": 221}]}, "measured": ["The measured magnetic order is ferromagnetic, at 1.5 K, by neutron diffraction, on a powder (Zhu et al., arXiv:1510.07750, 2015).", "The measured net moment is 2.5 μB per formula unit, on a bulk sample (quoted by Callori et al., arXiv:1502.05192, 2015).", "A real order can be non-collinear, or repeat over a longer distance than any of the few arrangements that are calculated.", "A measured moment includes the orbital part, which a calculation without spin–orbit coupling leaves out.", "Measured on SrCoO3 (Pm-3m): net moment 0.5 μB/atom (on a bulk sample).", "Measured on SrCoO3 (cubic perovskite, Pm-3m): saturation moment per atom 0.5 μB."], "ground_state": {"method": "r²SCAN+U", "program": "dft", "energy_above_hull_meV_per_atom": 86}, "notes_on_the_results": {"notes": ["By their coarse meshes of k-points, the list's energies can be several meV off.", "The polarisation is averaged over about 0.1 eV, and is negative since it favours the minority spin.", "The crystal's structure is within 0.1 Å of space group Pm-3m.", "The crystal's relaxation began in space group Pm-3m with 5 atoms in the primitive cell, and didn't keep that symmetry.", "One compound that might be among its lowest competing phases, Sr₅Co₄O₁₂ (from the Materials Project, space group P-3c1, with 126 atoms in its primitive cell), went uncalculated, so the energy above the hull may be too low.", "Another structure of this formula, one built by analogy with a form of BaSr₃Co₄O₁₂, in space group Pnma, lies 83 meV per atom below the crystal.", "The magnetic order is undecided, since the lowest states are too close to rank with confidence. One of them has opposed spins and no net moment, and the values are for another. The pairs that O bridges at over 140° are Co–O–Co at 3.83 Å (180°).", "This is the lowest state found from seven collinear starts. The list's distances and energies, per Co, are from rougher runs with fewer k-points, on the structure relaxed from parallel spins. With the two compared states relaxed and with the full k-points, the best other state lies 1.9 meV per Co higher. The best other state turns over less often than the simplest orders do, as with two layers up and two down. Against parallel spins, one of the simplest lies at +25 meV per Co with the full k-points, and any that had only a rougher run may lie lower. The list leaves out further states, from +90 up.", "The Co ions lie on a symmetry axis and, by a rough count from the net moment, may have their d level partly filled, and no run started from a Jahn–Teller distortion that alternates from ion to ion. So r²SCAN+U could have missed a gap that needs such a distortion, or an order of the orbitals or charges.", "The electrons with a U may settle in several states, and this is the lowest that a search found in this cell. The orbitals with a U have less symmetry than the starting structure, and the atoms were free to follow. A run that starts from free atoms' orbitals, with high parallel spins, ends instead in another metallic state. Before DFT's relaxation, which may have begun from a structure that a learned potential had relaxed, that lies 46 meV per atom above the lowest state that a search of the orbitals finds.", "The crystal comes out as a metal with its U, which suits insulators: a U favours moments, and an order of charges or orbitals that would open a gap can be missed."]}}